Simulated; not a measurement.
{"formula": "Pb3Ga3SbSi2O14", "space_group": "P321", "property": "band gap", "method": {"name": "HSE06, without phonons or spin–orbit coupling, but for the values that name the coupling", "program": "dft", "known_error": "In our tests on 56 compounds of Tl, Pb or Bi, HSE06 without spin–orbit coupling missed the measured gap by 0.5 eV on average, and was usually too wide."}, "notes": ["HSE06's band edges were sought on its k-mesh, at points where the ground state's bands lie at or near their edges, and where its own levels pointed to a narrower gap. So a place that symmetry doesn't fix is usually taken from those bands, and is only rough.", "The change that spin–orbit coupling makes to the gap is from HSE06 made self-consistent with it.", "In our tests on 16 gaps under 4 eV, HSE06 with the coupling was 0.2 eV narrower than measured on average, and it can be 1 eV narrower in an ionic crystal.", "Coordinates of k are in the reciprocal axes of the conventional cell."], "values": {"band_gap_eV": 4.21, "gap_type": "indirect", "valence_top_at": "near k = (0, 0, 0.2)", "conduction_bottom_at": "A", "least_direct_gap_eV": 4.47, "least_direct_gap_at": "near k = (0, 0, 0.43)", "band_gap_with_spin_orbit_eV": 3.93, "least_direct_gap_with_spin_orbit_eV": 4.19}, "structure": {"cell": {"a": 8.362, "c": 5.095}, "sites": [["Pb", "3e", 0.4248, 0, 0], ["Ga", "3f", 0.7469, 0, 0.5], ["Sb", "1a", 0, 0, 0], ["Si", "2d", "1/3", "2/3", 0.4724], ["O", "2d", "1/3", "2/3", 0.7867], ["O", "6g", 0.0938, 0.2198, 0.7706], ["O", "6g", 0.173, 0.7013, 0.3426]], "relaxed_in": "r²SCAN", "starting_structure": "a calculated one from the Materials Cloud three-dimensional crystals database, as copied in the data set Massive Atomic Diversity"}, "ground_state": {"method": "r²SCAN", "program": "dft", "energy_above_hull_meV_per_atom": 0, "band_gap_eV": 3.42, "band_gap_with_spin_orbit_eV": 3.15, "magnetic_order": "none"}, "run_times": {"this_property": ["HSE06 single point with band energies, 2 runs (23 atoms): 29 s (16 k-points, bands at 2 k-points) and 65 s (36 k-points, bands at 5 k-points) on 16 vCPUs (AMD EPYC).", "HSE06+SOC single point with band energies (23 atoms, 16 k-points, bands at 2 k-points): 2.4 min on 32 vCPUs (AMD EPYC).", "Together these used 1.7 vCPU-hours."]}}